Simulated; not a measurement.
{"property": "core-level binding energies and their shifts (XPS)", "surface": "bare Rh(111)", "species": "MoF6 (molybdenum hexafluoride), adsorbed whole. Its Mo is bonded to 1 Rh of the surface; 4 of its F are each bonded to 1 Rh of the surface.", "structure_from": "r²SCAN+rVV10 in our DFT code relaxed it, after a search with a learned potential. It's the lowest structure found in which the adsorbate stays whole, and its reactions, which may lead lower, weren't searched for. In that functional it lies at -1.44 eV from the clean slab and the free adsorbate.", "series": ["Core levels after adsorption of compounds of Mo on bare Rh(111), changing the ligands", "Core levels after adsorption of the compounds MF6 on bare Rh(111), changing the central atom M", "Core levels after adsorption of MoF6 on the close-packed faces of bare metals, changing the metal"], "slab": "The slab was cut from the bulk crystal, with 4 atomic layers. The lowest 2 are held at the bulk's places. Here its cell has 64 Rh, Mo and 6 F in all, on 0.99 nm², which makes 1.01 of the added species per nm².", "definition": "A binding energy is the energy that takes one electron out of that atom's core shell, with the other electrons relaxed and the nuclei held, as in the main line of an X-ray photoelectron spectrum (XPS). It counts from the Fermi level. For a shift from a gas, the clean face's work function is added. A shift is this line less the other, so that a positive one is a higher binding energy. Its initial-state part is the change in the depth of the shell's Kohn–Sham level without a hole, and its final-state part is the rest, which is negative where the hole is better screened. Satellites, multiplets and vibrations are left out.", "method": "Plane-wave PAW DFT in VASP 6.6.1, in r²SCAN, RPBE and PBEsol, all on that one structure, with a cutoff of 450 eV, real-space projectors, Gaussian smearing of 0.15 eV, a Γ-centred 3×3 mesh, and the Coulomb kernel cut off across the vacuum. The PAW files are Rh, Mo_sv and F. Each energy is the difference of two self-consistent total energies, with and without the hole (ΔSCF). The hole is spherical and has no spin, and the rest of the core is frozen. The runs have no spin. The electron goes to the Fermi level. Our own classical correction, for a charge and its mirror image with the calculated dipole, takes out the repulsion of the hole's periodic images. Charges are Bader's, from critic2, and count the hole's own. They're only a rough guide to a shift, since a hole makes its atom's basin swell, and the border between two atoms of one element moves easily. So a species' gain of Bader electrons overstates what the hole draws from the slab, most of all where its atom is bonded to the surface. A bond here is a distance within about 0.4 Å of the sum of two covalent radii.", "scale": "The calculation gives only differences, so each functional is made to match one measured line of each element, which no shift depends on: Mo 3d5/2 at 227.9 eV from the Fermi level in molybdenum (as given by the X-Ray Data Booklet); F 1s at 694.31 eV in HF gas (as given by Beach, 1985); Rh 3d5/2 at 307.2 eV from the Fermi level in rhodium (as given by the X-Ray Data Booklet).", "known_errors": "Our lab check was on faces of metals, clean and with atoms or small molecules. r²SCAN missed 19 measured shifts of the substrate's own top atoms by 0.07 eV on average, or 20% of their mean size (RPBE by 0.06 eV and PBEsol by 0.06 eV), and by 0.1 at most, and had the right sign in 15 of the 15 of 0.2 eV or more. It missed 34 binding energies by 0.20 eV on average, or 0.05% (RPBE by 0.26 eV and PBEsol by 0.27 eV), and by 0.7 at most. In a change of those from one species or surface to another it missed by 0.29 eV, or 23% of the changes' mean size. That met our own marks. It had no case like this one, with such a species on this sort of substrate, so these values' errors may be larger. A transition metal's own line in a compound is less sure: r²SCAN missed 6 measured shifts of Ti, Cr, Fe and Co between gases by 0.45 eV on average, or 18% (HSE06 by 0.30 eV). The scale of Mo is set in a metallic crystal, and carries over to other materials less well. On such scales r²SCAN's binding energies of gases were off from measurements by -0.1 to +0.1 eV for Sn, -1.2 to -0.3 eV for Ti, -1.1 to -0.3 eV for Cr, +0.3 to +0.4 eV for Fe and +0.2 to +0.9 eV for Co (at most 0.3%), and no other element was tested. A distance between such a line and another element's has that error too, and shifts between like compounds should be surer. On the molecules by which we chose the PAW files, r²SCAN's shifts differed on average from those of all-electron PySCF, whose whole core relaxes, by 0.17 eV for Mo (3%; 4 molecules; 0.04 eV in the final-state part alone) and 0.03 eV for F (3%; 8 molecules; 0.01 eV in the final-state part alone). No all-electron calculation has tested the frozen core of Rh. In tests on Al, Cu or Ru, a line moved by 0.02 eV on average and 0.07 at most with the holes twice as far apart, at the same coverage (6 holes, in PBEsol); by 0.01 eV on average and 0.02 at most with a finer k-mesh (6 holes, in PBEsol); by 0.04 eV on average and 0.14 at most with a cutoff of 600 eV and exact projectors (6 holes, in r²SCAN). At the top of a tall species the holes' distance moved one by 0.11 eV. No thicker slab of a metal was tested. No shift of a surface species from a free molecule was checked against measurements, and such a one also has the error of the face's vacuum level. The lines are for this coverage, and include the field of the species in the other cells. In three PBEsol tests outside metals, a quarter of the coverage moved a line by 0.14 to 0.37 eV, or 14 to 27% of the species' change to the vacuum level. A line also depends on its structure: bonds 0.02 Å shorter moved one molecule's Hf 4f by 0.22 eV.", "substrate": {"about": "Its own lines are of a hole in a supercell of 64 atoms of the bulk crystal, at the slab's calculated lattice. The scales' crystals have lattices of their own, so even a pure metal's line can differ a little from the one that sets its scale.", "binding_energy_eV": {"Rh 3d5/2": {"r²SCAN": 307.22, "RPBE": 307.22, "PBEsol": 307.22}}, "clean_face's_work_function_eV": {"r²SCAN": 5.14, "RPBE": 4.97, "PBEsol": 5.29}, "work_function_with_the_species_in_r²SCAN_eV": 6.34}, "lines": [{"line": "Mo 3d5/2", "atom": "Mo1", "which_is": "Mo in MoF6, bonded to 6 F, and to Rh of the surface", "atoms_like_it_with_itself": 1, "bond_lengths_ang": {"F": [1.85, 1.87, 1.98, 2.01, 2.1, 2.1], "surface Rh": [2.28]}, "height_over_the_clean_face's_outermost_heavy_atom_ang": 2.3, "binding_energy_eV": {"r²SCAN": 230.87, "RPBE": 230.66, "PBEsol": 230.64}, "shifts": [{"from": "free MoF6's Mo bonded to 6 F", "eV": {"r²SCAN": -7.66, "RPBE": -7.29, "PBEsol": -6.98}, "initial-state_part_in_r²SCAN_eV": -3.26, "final-state_part_in_r²SCAN_eV": -4.4}], "in_r²SCAN": {"bader_charge_without_and_with_the_hole_e": [2.57, 2.14], "species'_gain_of_bader_electrons_with_the_hole": 1.19, "correction_for_the_hole's_images_already_included_eV": 0.0}}, {"line": "F 1s", "atom": "F2", "which_is": "F in MoF6, bonded to Mo, and to Rh of the surface", "atoms_like_it_with_itself": 4, "bond_lengths_ang": {"Mo": [2.1], "surface Rh": [2.05]}, "height_over_the_clean_face's_outermost_heavy_atom_ang": 2.0, "binding_energy_eV": {"r²SCAN": 683.08, "RPBE": 683.08, "PBEsol": 683.21}, "shifts": [{"from": "free MoF6's F bonded to Mo", "eV": {"r²SCAN": -4.92, "RPBE": -4.84, "PBEsol": -4.59}, "initial-state_part_in_r²SCAN_eV": -2.1, "final-state_part_in_r²SCAN_eV": -2.82}], "in_r²SCAN": {"bader_charge_without_and_with_the_hole_e": [-0.61, -0.02], "species'_gain_of_bader_electrons_with_the_hole": 0.59, "range_of_the_like_atoms'_initial-state_shifts_from_this_one_eV": [-0.22, 0.33], "correction_for_the_hole's_images_already_included_eV": -0.01}}, {"line": "F 1s", "atom": "F3", "which_is": "F in MoF6, bonded to Mo", "atoms_like_it_with_itself": 1, "bond_lengths_ang": {"Mo": [1.87]}, "height_over_the_clean_face's_outermost_heavy_atom_ang": 4.0, "doubt": "The hole draws much of an electron from the slab, although it lies over 4 Å above the surface. That state may be weak in a spectrum, whose main line would then lie higher.", "binding_energy_eV": {"r²SCAN": 682.81, "RPBE": 682.88, "PBEsol": 682.96}, "shifts": [{"from": "free MoF6's F bonded to Mo", "eV": {"r²SCAN": -5.2, "RPBE": -5.03, "PBEsol": -4.85}, "initial-state_part_in_r²SCAN_eV": -2.43, "final-state_part_in_r²SCAN_eV": -2.77}], "in_r²SCAN": {"bader_charge_without_and_with_the_hole_e": [-0.55, 0.03], "species'_gain_of_bader_electrons_with_the_hole": 0.85, "correction_for_the_hole's_images_already_included_eV": -0.1}}, {"line": "F 1s", "atom": "F4", "which_is": "F in MoF6, bonded to Mo", "atoms_like_it_with_itself": 1, "bond_lengths_ang": {"Mo": [1.85]}, "height_over_the_clean_face's_outermost_heavy_atom_ang": 2.9, "binding_energy_eV": {"r²SCAN": 683.41, "RPBE": 683.42, "PBEsol": 683.48}, "shifts": [{"from": "free MoF6's F bonded to Mo", "eV": {"r²SCAN": -4.6, "RPBE": -4.49, "PBEsol": -4.32}, "initial-state_part_in_r²SCAN_eV": -1.96, "final-state_part_in_r²SCAN_eV": -2.64}], "in_r²SCAN": {"bader_charge_without_and_with_the_hole_e": [-0.57, 0.02], "species'_gain_of_bader_electrons_with_the_hole": 0.7, "correction_for_the_hole's_images_already_included_eV": -0.03}}, {"line": "Rh 3d5/2", "atom": "Rh5", "which_is": "surface Rh bonded to 9 Rh, and to Mo of the species", "atoms_like_it_with_itself": 1, "bond_lengths_ang": {"Rh": "2.65 to 2.74", "species Mo": [2.28]}, "height_over_the_clean_face's_outermost_heavy_atom_ang": 0.1, "binding_energy_eV": {"r²SCAN": 307.42, "RPBE": 307.36, "PBEsol": 307.32}, "shifts": [{"from": "the substrate's own line", "eV": {"r²SCAN": 0.2, "RPBE": 0.14, "PBEsol": 0.1}, "initial-state_part_in_r²SCAN_eV": -0.26, "final-state_part_in_r²SCAN_eV": 0.46}], "in_r²SCAN": {"bader_charge_without_and_with_the_hole_e": [-0.17, -0.26], "correction_for_the_hole's_images_already_included_eV": 0.0}}, {"line": "Rh 3d5/2", "atom": "Rh6", "which_is": "surface Rh bonded to 9 Rh, and to F of the species", "atoms_like_it_with_itself": 4, "bond_lengths_ang": {"Rh": "2.66 to 2.72", "species F": [2.21]}, "height_over_the_clean_face's_outermost_heavy_atom_ang": 0.1, "binding_energy_eV": {"r²SCAN": 306.92, "RPBE": 306.9, "PBEsol": 306.92}, "shifts": [{"from": "the substrate's own line", "eV": {"r²SCAN": -0.3, "RPBE": -0.32, "PBEsol": -0.3}, "initial-state_part_in_r²SCAN_eV": -0.33, "final-state_part_in_r²SCAN_eV": 0.03}], "in_r²SCAN": {"bader_charge_without_and_with_the_hole_e": [0.15, 0.01], "range_of_the_like_atoms'_initial-state_shifts_from_this_one_eV": [0.0, 0.17], "correction_for_the_hole's_images_already_included_eV": 0.0}}], "agreement_of_the_functionals": {"shifts_whose_sign_they_agree_on": 6, "shifts_whose_sign_they_disagree_on": 0, "their_mean_span": "0.29 eV, or 8% of the shifts' mean size"}, "clean_face's_top_atoms'_binding_energies_in_r²SCAN_eV": ["Rh bonded to 9 Rh, 0.0 Å deep: 306.79", "Rh bonded to 12 Rh, 2.2 Å deep: 307.41"], "structure": {"about": "In Å, with z along the outward normal. The atoms with lines are numbered, and the rest of the species and the slab's nearest atoms follow.", "cell_ang": [[10.714, 0.0, 0.0], [-5.357, 9.279, 0.0], [0.0, 0.0, 21.0]], "atoms": ["Mo1 0.00 0.00 0.00", "F2 -1.25 1.66 -0.31", "F3 -0.57 0.49 1.71", "F4 0.04 -1.76 0.59", "Rh5 -0.13 -0.33 -2.25", "Rh6 2.59 -0.35 -2.26", "F -1.99 -0.63 -0.21", "F 1.93 -0.54 -0.16", "F 1.10 1.64 -0.12", "Rh -1.46 2.02 -2.31", "Rh -2.77 -0.36 -2.24", "Rh 1.28 2.03 -2.28", "Rh 3.90 0.42 -4.44", "Rh 3.92 -2.67 -2.32", "Rh 5.26 -0.34 -2.31", "Rh 2.58 -1.88 -4.47", "Rh 1.24 -2.68 -2.33", "Rh 3.94 1.99 -2.33", "Rh -1.43 -2.69 -2.32", "Rh -1.44 0.44 -4.50", "Rh 1.23 0.43 -4.47", "Rh -0.09 -1.88 -4.48", "Rh 6.58 1.99 -2.32", "Rh 5.26 -4.95 -2.33"]}, "run_times": ["the ground state of a slab in VASP, in PBEsol and then RPBE and then r²SCAN (71 atoms): 1,436 s on 16 vCPUs (AMD EPYC).", "a core hole of a slab in VASP, in PBEsol and then RPBE and then r²SCAN, 6 runs (71 atoms): 2,180 to 3,651 s each on 16 vCPUs (AMD EPYC, Intel Xeon)."]}